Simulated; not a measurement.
{"material": "amorphous SiO₂/largely crystalline HfO₂ with an oxide layer of Te, at 10.9×10¹⁴ cations/cm²", "family": "thinner and thicker dipole layers between amorphous silica and largely crystalline hafnia", "design": {"dopant": "Te", "codopant": null, "share": 50, "cations": 12}, "added_cations_1e14_per_cm2": {"Te": 10.88}, "method": "Learned potentials made this structure. NEP89 quenched the two films, and PET-MAD relaxed them, and then, with every mass set to 25 u, melted the middle of the stack at 5000 K, held it at 3200 K for 4.5 ps, cooled it to 1400 K in 9 ps and then to 100 K, and relaxed it. r²SCAN at 500 eV (PAW, Γ point, dipole correction) then relaxed it for up to 12 steps, towards 0.12 eV/Å. Atoms tagged 0 stayed where the potentials put them, and those tagged 2 moved as one body. The undoped stacks' and crystalline oxides' values were calculated beforehand in the DFT code, with the same PAW files. A threshold shift is the vacuum step of a blank, which is the same stack with a layer of HfO₂, less this stack's. The blank's layer has as many cations as this one. What HSE06 adds to the blank is taken from a blank with eight. No cell was tested for whether bonds still join the silica to the hafnia.", "check_against_measurements": "At this dose the method failed its check. With La, Al and Y, mean shifts from the blank were 0.37 V off, where predicting no shift gives 0.29, though the three came out in the measured order. From the stack with no layer, which wasn't the check's zero, they were 0.20 V off. The measured values were interpolated or scaled from other doses, and the other elements and quantities are unchecked at this one. No measured shift was compared for Te.", "limits": "There is no silicon channel, gate metal or fixed charge, and the layer was put at the interface by hand. The potentials have no explicit long-range electrostatics. PET-MAD's energies favour large dipoles more than r²SCAN's do, so it probably exaggerates differences between layers. The slab's free faces can set its gap. The melt's height is fixed by an assumed volume for each oxide, which the added thickness mostly repeats.", "note": "This is one small glass. Its step scatters from glass to glass by 0.6 to 1.2 V, depending on the layer, so only the mean of many is a prediction. A state's shares are as the DFT code divides it among the atoms, and another division would give other shares.", "zero_of_the_shifts": "The blank only adds HfO₂ to HfO₂, which should shift nothing, yet its vacuum step lies 0.41 ± 0.05 V from that of the stack with no layer, for an unknown cause. So the zero of these shifts is unsure by about that much, and those from the blank were mostly more negative than the measured ones.", "threshold_shift_of_all_cells_V": {"mean": -0.941, "standard_error": 0.08, "cells": 128, "mean_from_the_stack_with_no_layer": -0.531}, "r2SCAN": {"vacuum_step_hafnia_less_silica_eV": -2.201, "slab_gap_eV": 1.431, "highest_filled_state_shares": {"O": 0.94, "Si": 0.06, "Hf": 0.0, "Te": 0.0}, "lowest_empty_state_shares": {"O": 0.43, "Si": 0.0, "Hf": 0.02, "Te": 0.55}, "threshold_shift_V": 0.445, "largest_force_left_eV_per_angstrom": 0.223, "dopants": {"Te": {"effective_coordination_number": 3.31, "oxygen_bond_angstrom": 1.926, "share_of_its_oxygens_on_Si": 0.17, "share_of_its_oxygens_on_Hf": 0.54}}, "Si_O_Si_bridges": 44, "oxygens_on_one_Si": 8, "O_O_bonds": 0}, "structure_from_the_learned_potentials": {"cell_angstrom": [10.5, 10.5, 32.0], "elements": "O Si O Si O O O O O O Si O Si O O O O Si O Si O O O Si O O Si O O O O Si Si Si O O Si O Si O O O O O O O Si Si Si O Si O Si Si O Si O O O O Si O Si Si O O O O O O Si O O Hf O O Hf Hf Hf Hf O Hf O O Hf O Hf Hf Hf Hf O Hf O O O Hf O O Hf Hf O O O O O O O O O O O Hf Hf O O O O O Hf O Hf Hf O Hf Hf O O O Hf O O O O O O O Hf O O O O O O O O Te Te O O O O O O O Te O O Te O O O Te Te O Te O O O O Te Te Te O O Te Te O O O O", "tags": "011100111010010010100100011001100000111000110001110100000111101111111011211212222112122221111221122112222122121211212221211211122221121111121211111111111111111111111111111111111111", "positions_angstrom": [[3.092, 1.121, 7.701], [0.483, 8.55, 11.688], [5.238, 5.93, 10.049], [6.049, 9.23, 11.037], [2.183, 6.984, 5.909], [3.866, 6.94, 7.95], [1.591, 2.26, 9.589], [10.448, 7.55, 10.543], [2.97, 0.965, 11.433], [9.058, 6.115, 8.619], [2.973, 9.946, 10.815], [5.565, 9.463, 7.542], [1.804, 0.98, 8.666], [0.416, 5.017, 10.14], [3.583, 2.873, 5.886], [0.832, 9.074, 6.548], [9.014, 1.476, 10.338], [8.568, 6.41, 7.108], [2.062, 10.105, 9.481], [7.041, 9.083, 8.104], [3.903, 4.361, 8.184], [0.327, 7.887, 13.199], [1.005, 6.893, 8.221], [4.42, 4.039, 6.669], [9.868, 6.897, 6.219], [6.122, 7.771, 11.8], [6.192, 1.005, 13.232], [9.535, 0.22, 5.54], [8.294, 2.97, 8.169], [0.596, 1.826, 11.966], [4.475, 9.444, 10.655], [8.001, 0.454, 6.072], [0.483, 0.132, 6.274], [3.167, 1.306, 6.095], [6.786, 10.088, 5.335], [8.024, 4.979, 6.486], [1.757, 5.032, 11.066], [4.113, 6.219, 12.548], [7.255, 3.806, 12.082], [7.524, 7.674, 7.35], [7.779, 2.079, 5.894], [0.487, 0.898, 7.721], [6.979, 9.001, 9.723], [6.517, 2.524, 12.746], [7.997, 10.326, 7.602], [5.934, 3.531, 6.876], [3.774, 6.914, 6.306], [7.726, 2.281, 9.568], [1.951, 2.169, 11.142], [2.071, 8.893, 11.665], [7.532, 3.424, 6.818], [6.454, 5.202, 12.318], [3.947, 5.738, 9.057], [5.308, 9.598, 5.945], [4.627, 8.132, 5.594], [0.841, 7.464, 6.697], [4.285, 0.281, 5.528], [6.45, 1.384, 9.505], [6.542, 10.359, 12.112], [10.07, 9.888, 11.674], [9.717, 0.964, 11.654], [4.343, 5.45, 5.841], [10.463, 6.389, 9.37], [5.463, 6.293, 11.622], [7.531, 3.616, 10.531], [1.314, 5.63, 12.488], [2.45, 3.632, 11.533], [2.759, 5.869, 10.144], [9.013, 1.34, 13.112], [1.712, 0.873, 5.463], [1.031, 6.516, 13.772], [1.386, 1.032, 19.21], [3.794, 3.094, 24.659], [6.678, 8.506, 21.115], [5.219, 1.322, 22.71], [8.994, 8.34, 26.613], [1.324, 8.349, 21.277], [10.291, 3.089, 26.241], [2.38, 8.341, 25.14], [5.043, 3.089, 26.243], [6.515, 10.089, 24.851], [6.248, 0.81, 16.67], [7.639, 9.914, 17.242], [9.043, 6.588, 24.656], [9.27, 10.062, 22.555], [8.994, 1.342, 26.613], [10.291, 6.588, 26.241], [10.292, 10.088, 26.242], [7.628, 1.339, 25.138], [1.394, 4.686, 21.181], [2.641, 8.356, 23.036], [4.069, 3.158, 22.491], [7.98, 3.007, 21.028], [9.043, 10.088, 24.656], [3.745, 8.342, 26.617], [6.836, 4.729, 20.894], [0.079, 10.138, 20.936], [3.745, 4.846, 26.617], [2.379, 4.842, 25.142], [3.85, 6.578, 22.594], [7.978, 9.968, 21.012], [0.935, 4.839, 26.664], [3.745, 1.342, 26.616], [8.994, 4.841, 26.614], [1.266, 6.591, 24.852], [10.398, 8.291, 22.734], [9.045, 3.09, 24.655], [6.188, 8.338, 26.661], [10.413, 4.977, 22.57], [6.516, 3.089, 24.852], [8.676, 4.087, 12.86], [5.042, 10.088, 26.242], [1.39, 1.35, 21.312], [0.211, 3.005, 21.04], [6.187, 1.339, 26.664], [4.223, 5.73, 16.84], [1.265, 3.09, 24.854], [1.266, 10.091, 24.853], [7.629, 4.839, 25.138], [7.871, 1.342, 22.947], [2.378, 1.341, 25.142], [9.063, 6.612, 22.527], [7.864, 8.38, 23.015], [7.628, 8.34, 25.138], [3.987, 10.046, 22.531], [2.699, 4.784, 23.017], [5.143, 5.108, 22.158], [3.794, 10.09, 24.658], [5.042, 6.588, 26.242], [6.515, 6.589, 24.851], [3.794, 6.592, 24.657], [7.901, 4.794, 22.927], [5.888, 8.465, 19.12], [0.936, 8.34, 26.665], [10.427, 1.292, 22.816], [2.721, 1.376, 22.972], [9.346, 3.105, 22.542], [5.491, 3.051, 20.952], [7.843, 1.886, 17.634], [0.936, 1.339, 26.665], [4.291, 1.68, 16.094], [6.187, 4.838, 26.663], [5.127, 8.168, 22.418], [5.056, 9.599, 16.923], [8.549, 4.971, 19.467], [6.622, 1.452, 21.262], [8.538, 6.65, 14.569], [6.703, 0.679, 14.721], [7.437, 6.651, 21.198], [6.107, 3.552, 16.78], [8.326, 2.905, 15.232], [8.4, 7.856, 18.86], [0.208, 1.573, 15.388], [2.722, 3.097, 21.017], [8.051, 3.632, 17.018], [1.162, 9.933, 16.971], [3.75, 4.141, 14.432], [9.892, 6.188, 18.925], [10.183, 6.903, 20.709], [2.571, 10.034, 21.156], [2.372, 10.493, 14.567], [4.169, 5.92, 14.535], [4.476, 9.851, 18.774], [2.368, 6.699, 14.672], [0.601, 10.242, 15.219], [0.922, 5.042, 19.281], [2.467, 6.598, 21.107], [5.372, 1.009, 18.629], [4.547, 0.972, 13.381], [7.177, 8.119, 17.446], [3.317, 1.806, 14.54], [4.648, 4.289, 17.91], [8.81, 7.957, 15.876], [5.801, 5.145, 19.121], [9.765, 2.907, 13.993], [0.188, 10.148, 18.771], [5.188, 10.065, 20.836], [1.174, 8.579, 19.195], [7.602, 5.495, 15.661], [10.345, 5.86, 14.716]]}, "structure_after_r2SCAN": {"cell_angstrom": [10.5, 10.5, 32.0], "elements": "O Si O Si O O O O O O Si O Si O O O O Si O Si O O O Si O O Si O O O O Si Si Si O O Si O Si O O O O O O O Si Si Si O Si O Si Si O Si O O O O Si O Si Si O O O O O O Si O O Hf O O Hf Hf Hf Hf O Hf O O Hf O Hf Hf Hf Hf O Hf O O O Hf O O Hf Hf O O O O O O O O O O O Hf Hf O O O O O Hf O Hf Hf O Hf Hf O O O Hf O O O O O O O Hf O O O O O O O O Te Te O O O O O O O Te O O Te O O O Te Te O Te O O O O Te Te Te O O Te Te O O O O", "tags": "011100111010010010100100011001100000111000110001110100000111101111111011211212222112122221111221122112222122121211212221211211122221121111121211111111111111111111111111111111111111", "positions_angstrom": [[3.092, 1.121, 7.701], [0.458, 8.623, 11.626], [5.218, 5.923, 10.07], [6.063, 9.213, 11.03], [2.183, 6.984, 5.909], [3.866, 6.94, 7.95], [1.585, 2.26, 9.592], [10.428, 7.622, 10.487], [2.898, 0.997, 11.506], [9.058, 6.115, 8.619], [2.974, 9.983, 10.858], [5.565, 9.463, 7.542], [1.804, 0.98, 8.666], [0.392, 5.066, 10.182], [3.583, 2.873, 5.886], [0.832, 9.074, 6.548], [8.973, 1.543, 10.346], [8.568, 6.41, 7.108], [2.091, 10.13, 9.507], [7.041, 9.083, 8.104], [3.903, 4.361, 8.184], [0.225, 7.959, 13.12], [1.005, 6.893, 8.221], [4.42, 4.039, 6.669], [9.868, 6.897, 6.219], [6.116, 7.752, 11.801], [6.216, 0.916, 13.226], [9.535, 0.22, 5.54], [8.294, 2.97, 8.169], [0.54, 1.926, 11.981], [4.482, 9.489, 10.726], [8.001, 0.454, 6.072], [0.483, 0.132, 6.274], [3.167, 1.306, 6.095], [6.786, 10.088, 5.335], [8.024, 4.979, 6.486], [1.75, 5.081, 11.076], [4.092, 6.26, 12.583], [7.162, 3.758, 12.073], [7.524, 7.674, 7.35], [7.779, 2.079, 5.894], [0.487, 0.898, 7.721], [6.973, 8.954, 9.718], [6.443, 2.468, 12.776], [7.997, 10.326, 7.602], [5.934, 3.531, 6.876], [3.774, 6.914, 6.306], [7.653, 2.26, 9.54], [1.904, 2.214, 11.151], [2.057, 8.92, 11.684], [7.532, 3.424, 6.818], [6.377, 5.155, 12.35], [3.947, 5.738, 9.057], [5.308, 9.598, 5.945], [4.627, 8.132, 5.594], [0.841, 7.464, 6.697], [4.285, 0.281, 5.528], [6.429, 1.323, 9.466], [6.636, 10.299, 12.113], [10.087, 9.979, 11.611], [9.683, 1.04, 11.647], [4.343, 5.45, 5.841], [10.454, 6.414, 9.365], [5.439, 6.282, 11.644], [7.404, 3.589, 10.521], [1.356, 5.72, 12.492], [2.424, 3.672, 11.536], [2.749, 5.887, 10.13], [8.974, 1.349, 13.123], [1.712, 0.873, 5.463], [1.006, 6.647, 13.726], [1.174, 0.895, 19.204], [3.576, 2.937, 24.634], [6.451, 8.357, 21.153], [5.005, 1.141, 22.636], [8.776, 8.184, 26.588], [1.11, 8.185, 21.244], [10.073, 2.932, 26.216], [2.162, 8.185, 25.116], [4.825, 2.933, 26.218], [6.297, 9.933, 24.826], [6.075, 0.652, 16.627], [7.54, 9.888, 17.325], [8.826, 6.432, 24.63], [9.058, 9.906, 22.528], [8.776, 1.186, 26.588], [10.073, 6.432, 26.216], [10.074, 9.932, 26.217], [7.41, 1.183, 25.113], [1.187, 4.536, 21.173], [2.41, 8.198, 23.004], [3.854, 3.003, 22.463], [7.756, 2.85, 20.999], [8.825, 9.932, 24.631], [3.527, 8.186, 26.592], [6.623, 4.598, 20.847], [-0.146, 9.978, 20.895], [3.527, 4.69, 26.592], [2.161, 4.686, 25.117], [3.642, 6.421, 22.58], [7.746, 9.813, 21.021], [0.717, 4.683, 26.638], [3.527, 1.186, 26.591], [8.777, 4.685, 26.589], [1.048, 6.435, 24.827], [10.179, 8.135, 22.703], [8.827, 2.933, 24.63], [5.97, 8.182, 26.636], [10.196, 4.831, 22.556], [6.298, 2.932, 24.828], [8.602, 4.035, 12.836], [4.824, 9.932, 26.217], [1.169, 1.202, 21.288], [-0.005, 2.864, 21.031], [5.969, 1.183, 26.639], [3.97, 6.136, 17.038], [1.048, 2.933, 24.829], [1.048, 9.935, 24.828], [7.411, 4.683, 25.113], [7.633, 1.204, 22.899], [2.16, 1.184, 25.117], [8.857, 6.458, 22.493], [7.646, 8.222, 23.0], [7.41, 8.184, 25.113], [3.76, 9.883, 22.493], [2.484, 4.629, 22.993], [4.934, 4.965, 22.15], [3.576, 9.934, 24.633], [4.824, 6.432, 26.216], [6.297, 6.433, 24.826], [3.576, 6.436, 24.632], [7.688, 4.646, 22.891], [5.874, 8.318, 19.065], [0.719, 8.183, 26.64], [10.201, 1.138, 22.79], [2.506, 1.226, 22.944], [9.122, 2.962, 22.514], [5.293, 2.915, 20.954], [7.12, 2.151, 17.548], [0.719, 1.182, 26.64], [4.313, 1.683, 15.979], [5.969, 4.682, 26.638], [4.915, 8.007, 22.472], [4.971, 9.37, 16.842], [8.37, 4.858, 19.493], [6.414, 1.321, 21.205], [8.558, 6.787, 14.436], [6.707, 0.573, 14.72], [7.234, 6.516, 21.167], [5.85, 4.219, 16.517], [8.162, 2.869, 15.251], [8.418, 7.772, 18.773], [0.06, 1.534, 15.436], [2.513, 2.948, 20.998], [7.692, 3.803, 16.875], [1.037, 9.866, 16.941], [3.483, 4.411, 14.667], [9.74, 6.001, 18.886], [10.019, 6.714, 20.672], [2.341, 9.881, 21.134], [2.345, 10.566, 14.646], [4.05, 6.127, 14.564], [4.336, 9.548, 18.683], [2.311, 7.016, 14.605], [0.534, 10.252, 15.197], [0.758, 4.868, 19.262], [2.268, 6.444, 21.085], [5.068, 0.753, 18.564], [4.57, 0.759, 13.375], [7.158, 8.072, 17.419], [3.356, 1.735, 14.418], [4.393, 4.536, 17.788], [8.774, 8.059, 15.775], [5.543, 5.095, 19.162], [9.628, 2.925, 14.041], [0.025, 9.999, 18.728], [4.938, 9.803, 20.785], [0.981, 8.43, 19.156], [7.683, 5.568, 15.484], [10.33, 5.982, 14.662]]}, "run_times": ["melt and quench of 2 cells with the learned potential PET-MAD, 64 runs (180 atoms): 2,871 to 10,060 s each on 4 vCPUs (AMD EPYC, Intel Xeon).", "r²SCAN relaxation, 128 runs (180 atoms): 181 to 1,734 s each on 16 vCPUs (AMD EPYC, Intel Xeon).", "HSE06 single point, 4 runs (180 atoms): 1,315 to 2,470 s each on 16 vCPUs (Intel Xeon)."]}